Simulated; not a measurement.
{"formula": "CsCeS2", "space_group": "R-3m", "property": "magnetic ordering temperature, exchange couplings and magnons", "method": {"name": "r²SCAN+rVV10 fit to collinear orders' energies, with a classical Monte Carlo", "program": "The DFT code and UppASD 6.0.2", "known_error": "Our tests had too few crystals with such spins to give its error."}, "notes": ["These values belong to the calculated collinear order, which may well not be the real one, and another order would have others.", "The couplings are from the energies of collinear orders, with the relaxed crystal held. 14 runs were made, in cells of up to 16 atoms. The k-meshes have 36 to 100 points.", "The Curie–Weiss temperature is much rougher than an ordering temperature, and can have the wrong sign where couplings compete.", "With the same couplings, quantum spins S would have mean-field and Curie–Weiss temperatures (S + 1)/S times as large as these classical ones.", "The remaining notes are on the crystal's structure and ground state.", "r²SCAN leaves the 4f electron of trivalent Ce at the Fermi level, which can make an insulator a metal. A partly filled 4f shell has several states in r²SCAN, and a calculation can end in one that is up to 0.1 eV per atom above the lowest.", "Beside the open 4f shell of trivalent Ce, Eu or Yb, the gap in r²SCAN+rVV10 usually opens at the 4f levels, and was 4 to 8 times too narrow in our tests on five oxides.", "r²SCAN+rVV10 can choose the wrong magnetic order, or give one to a crystal that really has none."], "caution": "Some of these results are doubtful; see the notes after them.", "values": {"curie_temperature_K": null}, "structure": {"cell": {"a": 4.258, "c": 24.072}, "sites": [["Cs", "3a", 0, 0, 0], ["Ce", "3b", 0, 0, 0.5], ["S", "6c", 0, 0, 0.2292]], "relaxed_in": "r²SCAN+rVV10", "starting_structure": "a calculated one from the Materials Project"}, "ground_state": {"method": "r²SCAN+rVV10", "program": "dft", "energy_above_hull_meV_per_atom": 0, "magnetic_order": "ferromagnetic", "kind_of_order_is_decided_in_this_method": false}, "notes_on_the_results": {"notes": ["Because of the f moments of Ce, none of the figures below is given as a value.", "They are fitted to E = −Σ J e·e over pairs of unit vectors, so a positive J favours parallel spins. There are 4 couplings, out to 8.5 Å, which take in those of longer bonds. Of the couplings, 1 is too small to tell from none, and taken as none. The fit misses the energies by 0.00 meV per spin, where those energies span 0.14 meV per spin. The spins are Ce 1.0 μB, by the orders' net moments. Spin–orbit coupling is left out, and the functional describes the f moments of Ce badly, so what follows may be far from the truth.", "The chief couplings in meV, each with the first atom's number of such neighbours: Ce–Ce −0.01 (6 at 4.26 Å), +0.05 (6 at 7.38 Å), −0.01 (6 at 8.52 Å).", "All of one atom's couplings add up to: Ce +0.15 meV.", "Cooled in UppASD, the model ends in a spiral or canted state, 0.09 meV per spin below this order. That gain is 55.8% of the cooled state's energy. In that state the Ce–Ce pairs at 4.26 Å that are parallel in this order have a mean cosine of −0.50, and the Ce–Ce pairs at 8.52 Å that are parallel in this order have a mean cosine of −0.50.", "In a classical Monte Carlo (UppASD) the cooled state orders at 0.78 K, against 1.3 K in mean field. That state isn't the collinear order that was calculated. In one direction its order has next to no stiffness, since its layers or chains are hardly coupled or since couplings cancel, and a lone layer or chain of such spins never quite orders. So the Monte Carlo's figure is only an estimate: the temperature at which the order spreads across the finite sample that was simulated, or across one of its layers. Whether and where the real crystal orders would depend on its anisotropy and on quantum fluctuations, which are left out. The Curie–Weiss temperature is +0.58 K.", "The remaining notes are on the crystal's structure and ground state.", "The magnetic order is undecided, since the lowest states are too close to rank with confidence.", "The gap depends on the order: in r²SCAN+rVV10 and on the same k-points, another state, with opposed spins and no net moment, has a gap that is 0.05 eV wider."]}, "run_times": {"this_property": ["r²SCAN+rVV10 single point, 6 runs (8 atoms, spin-polarised): from 52 s (100 k-points) to 72 s (80 k-points) on 4 vCPUs (AMD EPYC), summing to 6.3 min.", "r²SCAN+rVV10 single point, 8 runs (16 atoms, spin-polarised): from 38 s (36 k-points) to 83 s (48 k-points) on 16 vCPUs (AMD EPYC), summing to 7.0 min.", "UppASD, classical Heisenberg Monte Carlo temperature scan with the model's ground state (1 spin and 9 couplings per cell, supercells of some thousands of spins): 67 s on 16 vCPUs (AMD EPYC).", "Together these used 2.6 vCPU-hours."]}}